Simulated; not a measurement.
{"formula": "Sr2Ni4BiSb3", "space_group": "P-4m2", "property": "Mössbauer parameters", "of": {"nucleus": "121Sb"}, "method": {"name": "r²SCAN", "program": "dft", "known_error": "In our tests its isomer shifts missed 16 measured ones by 0.5 mm/s on average, and its quadrupole couplings missed 83 measured ones of various elements, three of them Sb's, by 10% in the median."}, "notes": ["The parameters are for atoms at rest. Velocities are for the γ ray of 37.13 keV. The coupling is eQVzz, for the ground level's tabulated quadrupole moment Q of −543 mb (Stone, IAEA, INDC(NDS)-0833, 2021). A site's number counts its element's sites in the structure's order.", "The isomer shift is against InSb, from the density at the nucleus by a straight line that is fitted to the measured shifts of 16 sites. In our tests that line put InSb itself at +0.47 mm/s, and not at zero. How well it ranks similar crystals hasn't been tested.", "Spin–orbit coupling is left out, which can move the gradients at and beside Bi and Sb. In our tests it moved some heavy elements' by next to nothing, and Bi's in Bi₂Se₃ by over half."], "values": {"sites": {"Sb1": {"isomer_shift_mm_per_s": 0.2, "quadrupole_coupling_mm_per_s": 7.24, "Vzz_1e21_V_per_m2": -16.5, "asymmetry": 0, "Vzz_axis": "along c"}, "Sb2": {"isomer_shift_mm_per_s": 1.86, "quadrupole_coupling_mm_per_s": -0.42, "Vzz_1e21_V_per_m2": 0.95, "asymmetry": 0.8, "Vzz_axis": "along c (towards a neighbouring Ni)"}}, "mean_isomer_shift_mm_per_s": 1.31}, "structure": {"cell": {"a": 4.54, "c": 10.265}, "sites": [["Sr", "2g", 0, 0.5, 0.2368], ["Ni", "1a", 0, 0, 0], ["Ni", "1b", 0.5, 0.5, 0], ["Ni", "2g", 0, 0.5, 0.6293], ["Bi", "1c", 0.5, 0.5, 0.5], ["Sb", "1d", 0, 0, 0.5], ["Sb", "2g", 0, 0.5, 0.878]], "relaxed_in": "r²SCAN", "starting_structure": "a calculated one from the Alexandria database"}, "ground_state": {"method": "r²SCAN", "program": "dft", "energy_above_hull_meV_per_atom": 34, "magnetic_order": "none"}, "notes_on_the_results": {"notes": ["By Löwdin's projections, Sb1's valence shell holds 1.61 s and 3.55 p electrons, of which the p orbital along the axis of Vzz holds 1.33 electrons, and the two across it 1.11 each on average; Sb2's valence shell holds 1.52 s and 3.77 p electrons, of which the p orbital along the axis of Vzz holds 1.24 electrons, and the two across it 1.27 each on average. These counts move charge from anions to cations, so they compare only between sites with like neighbours, and to about 0.03 electron. In our tests such counts followed large changes of a gradient, but not always those of about 10%. In a few test crystals an s electron was worth about −19 mm/s of shift, and a p electron +1."]}, "run_times": {"this_property": ["r²SCAN single point with electric field gradients, 2 runs (10 atoms): 24 s (968 k-points) and 39 s (1,960 k-points) on 16 vCPUs (AMD EPYC).", "r²SCAN single point (10 atoms, 432 k-points): 82 s on 4 vCPUs (Intel Xeon).", "Together these used 22 vCPU-minutes."]}}